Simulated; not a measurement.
{"formula": "K2NaYF6", "space_group": "Fm-3m", "property": "relaxed structure and formation energy", "method": {"name": "r²SCAN", "program": "dft", "known_error": "On oxides and halides in our tests, it missed measured formation enthalpies by 0.07 eV per atom and volumes by 1% on average. Its competing phases and elements may have used any of our builds. Put on one zero, their energies agreed within 0.13 meV per atom in nine of ten, but about one magnetic run in fifty ended in another state."}, "notes": ["A learned potential took the relaxation's first steps, and DFT finished it. No distortion of lower symmetry was looked for, except any that an order of spins or orbitals brings, so the crystal may be unstable against one.", "The hull is built from a list of measured and predicted phases of these elements, in the same method. Most of those were relaxed by a learned potential and then loosely by DFT, which in a few left the potential's cell as it was.", "In our tests the cohesive energies of 22 transition metals missed by 0.4 eV per atom on average, and a compound carries its elements' errors in proportion.", "The formation energy is relative to bcc K, bcc Na, hcp Y (ferromagnetic in r²SCAN, unlike the real metal; the moments lower that metal by about 40 meV per Y atom) and F₂ molecules.", "Our list of phases has no other structure of this formula, so none was compared.", "The gap of a halide in r²SCAN is typically 25 to 35% too narrow, by our tests."], "values": {"formation_energy_eV_per_atom": -3.556, "energy_above_hull_meV_per_atom": 50, "cohesive_energy_eV_per_atom": 4.77, "band_gap_eV": 7.34, "gap_is_direct": true, "least_direct_gap_eV": 7.34, "density_g_per_cm3": 3.04, "volume_Å3_per_atom": 16.62, "magnetic_order": "none", "dimensions_of_bonding": 3, "is_polar": false, "nearest_neighbours_Å": {"Y–F": 2.15, "Na–F": 2.21, "K–F": 3.09}, "neighbours": {"K": "12 F at 3.09 Å [KF₁₂ cuboctahedron]", "Na": "6 F at 2.21 Å [NaF₆ octahedron]", "Y": "6 F at 2.15 Å [YF₆ octahedron]", "F": "1 Y at 2.15 Å, 1 Na at 2.21 Å and 4 K at 3.09 Å"}, "shortest_distances_of_other_pairs_Å": {"K–Na": 3.78, "K–Y": 3.78}, "lowest_mixture_of_other_formulas": [{"formula": "K2YF5", "space_group": "Pnma", "share_of_atoms": 0.8, "formation_energy_eV_per_atom": -3.769, "structure_is_from": "the Materials Project"}, {"formula": "NaF", "space_group": "Fm-3m", "share_of_atoms": 0.2, "formation_energy_eV_per_atom": -2.951, "structure_is_from": "the Materials Project"}], "energy_above_that_mixture_meV_per_atom": 50}, "structure": {"cell": {"a": 8.727}, "sites": [["K", "8c", 0.25, 0.25, 0.25], ["Na", "4a", 0, 0, 0], ["Y", "4b", 0.5, 0.5, 0.5], ["F", "24e", 0.2536, 0, 0]], "relaxed_in": "r²SCAN", "before_relaxation": {"source": "a calculated one from the Materials Project", "space_group": "Fm-3m", "cell": {"a": 8.917}, "sites": [["K", "8c", 0.25, 0.25, 0.25], ["Na", "4a", 0, 0, 0], ["Y", "4b", 0.5, 0.5, 0.5], ["F", "24e", 0.2556, 0, 0]]}}, "notes_on_the_results": {"notes": ["Through its 6 F, Na shares corners with 6 Y. Through its 6 F, Y shares corners with 6 Na. That count leaves out K.", "The relaxed crystal is itself among the listed phases, one from the Materials Project, and the Materials Project or the COD lists a sample in its space group.", "No moments survive from a start with parallel spins.", "The band gap is direct, at Γ."]}, "run_times": {"relaxation_and_ground_state": ["r²SCAN single point, 2 runs (10 atoms): 6 s (6×6×6 k-mesh) and 7 s (4×4×4 k-mesh, spin-polarised) on 4 vCPUs (AMD EPYC).", "r²SCAN relaxation (10 atoms, 4×4×4 k-mesh, 5 steps): 8 s on 4 vCPUs (AMD EPYC).", "r²SCAN single point with band energies, 2 runs (10 atoms, 4×4×4 k-mesh): 5 s (bands at 2 k-points) and 6 s (bands at 32 k-points) on 4 vCPUs (AMD EPYC).", "Together these used 2.1 vCPU-minutes."]}}